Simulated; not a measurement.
{"formula": "ZnSO4", "space_group": "Pnma", "property": "surface energy and band edges", "of": {"face": "(1 0 0)", "termination": "half a plane of Zn, with 3 O at 1.08 Å beneath it as cut"}, "method": {"name": "r²SCAN on a slab, with HSE06 for the band edges that are marked so", "program": "dft", "known_error": "In our tests on ten faces, ionisation energies were on average 0.4 eV off in HSE06 and 0.8 in r²SCAN, and up to 1.1 and 1.7 too low (MgO), and seven faces' affinities 0.3 and 0.4 eV off on average, and up to 0.9 and 1.2; the surface energy is untested."}, "notes": ["The cut leaves half of one plane on each side, and a face that ends in a whole plane can have very different values.", "The cut breaks 18.9 Zn–O (1.97 to 2.28 Å) bonds per nm², for the two new faces together.", "The slab is bare and stoichiometric. A learned potential (PET-OMat) chose its cut and starting positions, from which r²SCAN relaxed it, with its middle held. A reconstruction may have been missed.", "The remaining notes are on the crystal's structure and ground state.", "The gap in r²SCAN is typically 20 to 30% too narrow, by our tests."], "caution": "Some of these results are doubtful; see the notes after them.", "structure": {"cell": {"a": 8.615, "b": 6.678, "c": 4.763}, "sites": [["Zn", "4a", 0, 0, 0], ["S", "4c", 0.1785, 0.25, 0.4709], ["O", "4c", 0.1261, 0.25, 0.7676], ["O", "4c", 0.353, 0.25, 0.453], ["O", "8d", 0.125, 0.0663, 0.3331]], "relaxed_in": "r²SCAN", "starting_structure": "a measured one from the Crystallography Open Database", "slab": {"atoms": 72, "thickness_A": 25.8, "surface_cell": {"a": 4.76, "b": 6.68, "gamma": 90.0}}}, "values": {"surface_energy_J_per_m2": 0.71, "ionisation_energy_eV": 7.49, "electron_affinity_eV": 2.65, "ionisation_energy_hse06_eV": 8.41, "electron_affinity_hse06_eV": 2.17, "gap_at_face_eV": 4.84, "tensile_surface_stress_averaged_over_directions_N_per_m": -1.4, "outer_atoms_move_out_from_slab_middle_A": {"Zn": -1.01}}, "ground_state": {"method": "r²SCAN", "program": "dft", "energy_above_hull_meV_per_atom": 0, "magnetic_order": "none"}, "notes_on_the_results": {"notes": ["Relaxing moves Zn atoms by up to 1.1 Å, so the values are of a face that has rearranged, and may no longer end as it was cut.", "Relaxed in a learned potential, the crystal itself gains a little by distorting, which may have lowered this surface energy by up to 0.04 J/m².", "Another cut of this face gives 0.75 J/m²."]}, "run_times": {"this_property": ["The learned potential PET-OMat, first guess at the structure, which DFT may not use (24 atoms): 15 s on 4 vCPUs (AMD EPYC).", "The learned potential PET-OMat, screening and relaxations of candidate slabs, 4 runs: from 3.2 min (at most 128 atoms, 1 face) to 14 min (at most 128 atoms, 12 faces) on 16 vCPUs (AMD EPYC), summing to 25 min.", "r²SCAN relaxation in a fixed cell, 2 runs (cell with vacuum, 6 steps): 51 s (48 atoms, 8 k-points) and 60 s (72 atoms, 4 k-points) on 4 vCPUs (Intel Xeon 6975P-C).", "r²SCAN relaxation in a fixed cell, 8 runs (cell with vacuum): from 15 s (48 atoms, 8 k-points, 6 steps) to 91 s (120 atoms, 4 k-points, 8 steps) on 16 vCPUs, summing to 6.7 min.", "r²SCAN single point, 9 runs: from 6 s (24 atoms, 45 k-points) to 1.9 min (72 atoms, 9 k-points, cell with vacuum) on 4 vCPUs, summing to 5.0 min.", "r²SCAN single point, 9 runs (cell with vacuum): from 15 s (72 atoms, 10 k-points) to 56 s (72 atoms, 15 k-points) on 16 vCPUs, summing to 4.7 min.", "r²SCAN single point with band energies, 5 runs (cell with vacuum): from 68 s (72 atoms, 10 k-points, bands at 18 k-points) to 3.1 min (120 atoms, 9 k-points, bands at 16 k-points) on 16 vCPUs (Intel Xeon), summing to 8.6 min.", "r²SCAN single point with band energies, 2 runs (24 atoms, bands at 1 k-point): 6 s (24 k-points) and 13 s (45 k-points) on 4 vCPUs.", "HSE06 single point, 6 runs: from 25 s (24 atoms, 24 k-points) to 2.8 min (48 atoms, 6 k-points, cell with vacuum) on 16 vCPUs (Intel Xeon), summing to 10 min.", "Together these used 15 vCPU-hours.", "These runs were for 5 cuts of its faces together."]}}